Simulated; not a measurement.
{"film": "amorphous Ga–Zn oxide (Ga:Zn = 2:1)", "defect": "one added H", "series": "Added H atoms in amorphous Ga–Zn oxide (Ga:Zn = 2:1), from site to site", "method": "Plane-wave PAW DFT in our DFT code, at the one k-point (¼, ¼, ¼) and at the film's own fixed lattice. r²SCAN found the structures, with the middle of a smooth cutoff at 330 eV in the searches and then at 540 eV. HSE06, DD-PBE0 and HISS are single points at those structures, at 510 eV. DD-PBE0 has 1/ε∞ = 0.313 of exact exchange, by the film's calculated ε∞, and HISS is a double range-separated hybrid. An even number of electrons was relaxed without spin, and then tested for a lower magnetic state in r²SCAN, but in the hybrids only at saddles with a narrow gap. \"HSE06, relaxed\" is no single point, but has each structure converged again in HSE06. At each charge DFT relaxed starting structures about the site, and for a full shell that stayed there a learned potential proposed more. The lowest form at the site was taken, which needn't be the lowest in the cell. Where hops were searched, it then settled, step by step, into any lower minimum that it reaches with its electrons kept, either over less than 0.2 eV or, if that minimum is no hop away, by a way no higher than its lowest hop. Values are for the settled form unless they say otherwise. H was searched throughout one sphere, of radius 3.5 Å about an O, so its forms lie at different places. At +1 it's a hydroxyl. At −1 it was searched as H⁻ on metal, and separately as a hydroxyl beside two electrons that metals trap within 4.2 Å of the H, and a level takes the lower of those in each method unless it says otherwise. That second search mostly began by drawing two metals together as the O between them made way. It had no learned potential, hops or settling, so how fast its form arises is unknown, and charge 0 wasn't started from it. A formation energy has the Fermi level at the conduction edge, counts O from ½O₂ and H from ½H₂ at rest, and has Kumagai and Oba's correction for a charge's images. A level (q/q′) is the Fermi level at which those charges tie. Levels are counted from the same method's conduction edge in the perfect cell, with its atoms at rest, so a negative one is in the gap and a positive one in the band. That edge is at Γ, from a 2×2×2 mesh. Electrons that spread over more than a quarter of the atoms are the band's, and give no value. Atoms' shares and charges, lengths and harmonic wavenumbers are r²SCAN's. A free energy adds the ideal gas and three modes for each atom that comes or goes, and no other change in the film's vibrations or edges. To see whether the glass itself had relaxed, each full shell's form was undone, with any missing O put back in the best of up to 25 holes. A form one hop away wasn't, and may include such a gain. It's the end of one of the lowest few hops, and others may end lower. In, Ga and Zn count as bonded to O within 2.65, 2.35 and 2.5 Å, and to H within 2.45, 2.2 and 2.25. A bond to O is broken or made if it passes that by 0.15 Å on both sides. Coordinates are in Å from the O, the vacant site, the H or the middle of two H.", "film's_making": "The film is modelled by 8 cubic, periodic and stoichiometric cells of 168 atoms, with no surface and no hydrogen of their own. A learned potential cooled each from a melt, at 10 K/ps from 1,900 to 700 K, at no pressure. r²SCAN relaxed the cells to zero pressure, though a cube keeps a shear stress of about 1 GPa, and aged them: it put a vacancy (neutral, and +2) or a proton at each O, or a hydride beside each metal atom, relaxed, undid that and relaxed again, and kept any form that was over 0.04 eV lower with no O–O or metal–metal bond. A wider search can still find lower ones. A sputtered or ALD film isn't made so, and its structure may differ.", "known_errors": "At 34 sites r²SCAN's search was repeated with twice the effort and another seed. Of their 60 forms, 49 kept their energy within 0.05 eV. Seven came out lower, by up to 0.4 eV (about 30% of r²SCAN's gap), and four higher, by up to 0.75. Forms in five compositions were relaxed again in cells eight times as large, in r²SCAN at the lower cutoff and with no new search. Some bare vacancies then gave their electrons to the band, and fell by 0.4 to 1.5 eV (30% of r²SCAN's gap or more), so the small cell can hold forms that a film wouldn't. They were all three neutral ones whose filled level lay within 0.3 eV of the conduction edge, three of 13 from there to 0.7, and seven of nine at +1 within 0.6, but none of 13 deeper forms. With electrons kept at the defect, 39 levels moved by 0.05 eV (root mean square; 4% of that gap), and 81 formation energies by 0.06, but 20 others, in which more than five atoms move over 0.5 Å, by 0.18 (15%). At the same structures, 16 r²SCAN levels differed in VASP by 0.04 eV, and 40 formation energies by 0.07 (root mean squares; 3 and 5% of the gap). From each method's conduction edge, 29 levels lay on average 0.57 eV higher in r²SCAN than in the RPA with G₀W₀'s edge, and 0.40 higher in HSE06 (19 and 14% of G₀W₀'s gap). DD-PBE0's and HISS's differed from the RPA's by 2 and 5% of it (root mean squares), though their gaps are 17% wider. Those tests were made before the hydroxyl was searched at −1. With about twice the starts its energy stayed within 0.05 eV at 17 of 24 sites, fell at six, by up to 0.3 eV (about 25% of r²SCAN's gap), and rose at one, by 0.4. A site then also starts from the whole cell's other minima, which lowered about one in eight, by a median of 0.3 eV and up to 1.2. Others may be missed by as much. In cells eight times as large, 20 forms with two electrons trapped beside one H were relaxed again too. Five of the nine whose filled level lay over r²SCAN's conduction edge or within 0.3 eV of it gave them to the band, but none of 11 deeper ones. With their electrons kept, their levels moved by 0.05 eV (root mean square; 3% of r²SCAN's gap). With the hydroxyl, 13 r²SCAN levels differed in VASP by 0.02 eV (2% of the gap), and 11 lay on average 0.57 eV over the RPA's, HSE06's 0.36 over, DD-PBE0's 0.04 under and HISS's 0.06 over (19, 12, 1 and 2% of G₀W₀'s gap). The correction for images puts its whole charge at the H, which by a model of two point charges lowers its level by about 0.02 eV.", "lab_check": "We found no measured thermodynamic level or formation energy of this defect in an amorphous film, so those and their trends with composition are unchecked. r²SCAN and HSE06 make H a shallow donor in crystalline ZnO, In₂O₃ and β-Ga₂O₃, as H or muonium is observed to be, while DD-PBE0 and HISS put its (+1/−1) level 0.3 eV under β-Ga₂O₃'s conduction edge. In dense amorphous InGaZnO₄ each method makes the lowest H⁺ stabler than the lowest H⁻ up to the conduction edge, in all eight cells, and in HSE06 no neutral atom was stable at any of 58 sites, as measured carriers and muons imply. A hydroxyl beside two trapped electrons, which was searched after that check, is stabler than the cell's lowest H⁺ at the edge in one of them in DD-PBE0 and HISS, and in none in r²SCAN or HSE06. With no bar set, H⁻'s filled level there (at the 50 or so sites where it stood out from the valence band) was on average 27% shallower in HSE06 than a measured state that grows with H but may be OH's, and 3 to 6% deeper in HISS and DD-PBE0. Five of hydrogen's harmonic wavenumbers in crystalline ZnO and In₂O₃ were 5.3% from measured ones in r²SCAN (root mean square, with the stretches' anharmonicity taken out), which just misses our bar of 5%. HSE06's gap of amorphous InGaZnO₄ is 21% under measured ones, and DD-PBE0's and HISS's are 8 to 9% over.", "cell": {"atoms": "Ga48 Zn24 O96", "side_Å": 12.84, "film's_density_g/cm³": 5.08}, "site": "cell 6, site 108, an O that was chosen at random, apart from its cell's others", "cell's_gap_eV": {"r²SCAN": 2.04, "HSE06": 3.28, "DD-PBE0": 4.63, "HISS": 4.24, "HSE06, relaxed": 3.31}, "calculated_static_permittivity_in_the_correction": 10.4, "charges": [{"charge": "+1", "starting_structures": "51, of which 10 went to another place or bonding", "hydrogen_is": "a hydroxyl", "hydrogen": [{"nearest_O_Å": 0.98, "next_O_Å": 1.97, "between_those_O_Å": 2.91, "nearest_O's_metals": "Ga at 1.88 Å (4 O), Zn at 2.02 Å (4 O)", "Bader_charge_e": 0.61}], "from_the_chosen_site_Å": 1.41, "film's_change": {"furthest_move": "O by 0.51 Å", "move_over_0.5_Å": "1 O", "bonds_broken": "1 Ga–O"}, "atoms_within_3.5_Å_xyz": "H 0.00 0.00 0.00; O -0.40 0.76 -0.47; O 0.14 -1.58 1.17; Ga 0.79 2.22 -0.49; Zn -0.74 0.01 -2.32; Ga -1.26 -0.83 2.14; O 0.88 -1.07 -2.35; O 2.33 1.30 -0.96; O -2.66 0.17 1.31; Ga 0.22 -3.13 0.18; O -2.65 -0.36 -1.88; Ga 2.47 -0.15 -2.15; Ga -3.25 0.64 -0.43; O -0.88 -3.05 -1.30; O -0.67 0.38 3.38", "H's_wavenumbers_cm⁻¹": [3464, 1050, 857], "formation_energy_eV": {"r²SCAN": -0.31, "HSE06": -0.07, "DD-PBE0": 0.45, "HISS": 0.23, "HSE06, relaxed": -0.06}, "of_which_the_images'_correction_in_r²SCAN_eV": 0.15, "to_add_for_a_free_energy_eV": {"for its H, against 0.05 bar of H₂": {"100 °C": 0.45, "250 °C": 0.57}}}, {"charge": "0", "searched_without": "any start from the hydroxyl beside trapped electrons, which with one electron may be a form too, and the lowest", "starting_structures": "2, of which 1 gave electrons to the conduction band", "hydrogen_is": "H on metal", "hydrogen": [{"nearest_O_Å": 2.55, "its_metals": "Zn at 1.68 Å (3 O)", "Bader_charge_e": -0.1}], "from_the_chosen_site_Å": 3.92, "film's_change": {"furthest_move": "Zn by 0.34 Å"}, "formation_energy_eV": {"r²SCAN": 1.89, "HSE06": 2.19, "DD-PBE0": 2.25, "HISS": 2.3, "HSE06, relaxed": 2.16}}, {"charge": "−1", "searched_as": "H⁻ on metal", "starting_structures": "45, of which 12 went to another place or bonding", "hydrogen_is": "H on metal", "hydrogen": [{"nearest_O_Å": 2.716, "its_metals": "Ga at 1.64 Å (3 O), Zn at 1.82 Å (3 O)", "Bader_charge_e": -0.45}], "from_the_chosen_site_Å": 3.68, "film's_change": {"furthest_move": "Ga by 1.28 Å", "move_over_0.5_Å": "2 Ga, 3 O and 1 Zn", "bonds_broken": "2 Ga–O", "bonds_made": "1 Ga–O and 1 Zn–O"}, "atoms_within_3.5_Å_xyz": "H 0.00 0.00 0.00; Ga -0.91 0.64 -1.21; Zn 1.68 -0.70 0.05; O 0.29 0.37 -2.68; O -1.16 2.42 -0.84; O -2.45 -0.25 -1.62; O 1.49 -2.57 -0.06; Zn -0.19 -2.87 0.78; O 2.73 0.33 -1.14; O 2.36 -0.47 1.84; O -2.62 -0.47 1.48; O -1.58 -2.61 -0.53; O -0.16 1.23 2.90; Ga -3.03 -1.44 -0.11; Ga 1.97 1.26 -2.47", "H's_wavenumbers_cm⁻¹": [1633, 884, 622], "highest_filled_Kohn–Sham_level_with_over_8%_on_H,_where_near_or_over_the_valence_edge_eV": {"HISS": -3.74}, "formation_energy_eV": {"r²SCAN": 0.69, "HSE06": 0.49, "DD-PBE0": -0.01, "HISS": 0.22, "HSE06, relaxed": 0.47}, "of_which_the_images'_correction_in_r²SCAN_eV": 0.13}, {"charge": "−1", "searched_as": "a hydroxyl beside two trapped electrons", "starting_structures": "84, of which 11 gave electrons to the conduction band, 34 went to another place or bonding and 3 trapped their charge elsewhere in the film", "hydrogen_is": "a hydroxyl", "hydrogen": [{"nearest_O_Å": 0.969, "next_O_Å": 2.23, "between_those_O_Å": 3.09, "nearest_O's_metals": "Ga at 1.88 Å (5 O), Zn at 2.01 Å (3 O)", "Bader_charge_e": 0.59}], "trapped_electrons": {"of_the_highest_filled_level": "Zn with 3 O has 25% (and gains 0.61 e), Zn with 3 O has 23% (and gains 0.50 e)", "closest_of_those_metals": "Zn–Zn at 2.39 Å, against 3.30 in the perfect film"}, "from_the_chosen_site_Å": 3.25, "film's_change": {"furthest_move": "O by 1.15 Å", "move_over_0.5_Å": "2 O, 2 Zn and 1 Ga", "bonds_broken": "1 Ga–O and 2 Zn–O", "bonds_made": "1 Ga–O"}, "atoms_within_3.5_Å_xyz": "H 0.00 0.00 0.00; O 0.56 0.58 -0.55; O -0.46 -0.78 2.04; Ga 0.63 -0.02 -2.33; O -1.01 -0.95 -2.04; Zn 2.14 1.31 0.45; Zn -1.39 0.74 2.64; O -0.28 -3.08 0.12; Ga -1.18 -2.37 1.63; O 1.55 -1.82 -2.03; O -0.01 2.07 2.42; Zn 1.33 -0.94 2.77; O -2.32 1.92 1.14; Ga -2.54 0.11 -2.16; Ga -0.95 -2.75 -1.63; O 2.38 0.64 2.40", "H's_wavenumbers_cm⁻¹": [3666, 917, 556], "trapped_electrons'_Kohn–Sham_level_eV": {"r²SCAN": -0.26, "HSE06": -0.81, "DD-PBE0": -1.9, "HISS": -1.23, "HSE06, relaxed": -0.87}, "formation_energy_eV": {"r²SCAN": 1.11, "HSE06": 0.87, "DD-PBE0": 0.34, "HISS": 0.59, "HSE06, relaxed": 0.84}, "of_which_the_images'_correction_in_r²SCAN_eV": 0.14, "relaxed_at_+1,_in_r²SCAN_at_the_lower_cutoff": {"over_the_form_given_at_+1_eV": 0.27, "film's_furthest_atom_from_its_first_place_Å": 0.81}}], "level_(+1/−1)_from_the_conduction_edge_eV": {"r²SCAN": 0.5, "HSE06": 0.28, "DD-PBE0": -0.23, "HISS": 0.0, "HSE06, relaxed": 0.26}, "that_level_with_each_form_at_−1_eV": {"searched as H⁻ on metal": {"r²SCAN": 0.5, "HSE06": 0.28, "DD-PBE0": -0.23, "HISS": 0.0, "HSE06, relaxed": 0.26}, "searched as a hydroxyl beside two trapped electrons": {"r²SCAN": 0.71, "HSE06": 0.47, "DD-PBE0": -0.06, "HISS": 0.18, "HSE06, relaxed": 0.45}}, "stable_charge_at_the_conduction_edge,_before_any_hop": {"r²SCAN": "+1", "HSE06": "+1", "DD-PBE0": "−1", "HISS": "−1", "HSE06, relaxed": "+1"}, "those_methods_agree_on_it": false, "notes": ["In the first form at −1, it settled outside the places or the bonding that were searched, and the values are for where it went.", "In the second form at −1, in r²SCAN, the highest filled level lies over the conduction edge or within 0.3 eV of it, so in a larger cell the band may take its electrons."], "note_on_the_runs": "A run of rough relaxations has up to four, with the time of all and the steps of the longest.", "run_times": ["rough r²SCAN relaxations of a search, in our DFT code, 54 runs (168 to 169 atoms): 83 to 2,454 s each on 4 vCPUs (AMD EPYC, Intel Xeon).", "relaxations with a learned potential, and not DFT, 2 runs (169 atoms): 6 to 7 s each on one shared H100.", "r²SCAN relaxation and single point, in our DFT code, 5 runs (168 to 169 atoms): 210 to 598 s each on 8 vCPUs (AMD EPYC, Intel Xeon).", "single points in HSE06, DD-PBE0, HISS, with the search for lower states, in our DFT code, 5 runs (168 to 169 atoms): 42 to 76 s each on one H100.", "HSE06 relaxation and single point, in our DFT code, 5 runs (168 to 169 atoms): 20 to 47 s each on one H100.", "r²SCAN force constants by finite differences, in our DFT code, 3 runs (169 atoms): 220 to 492 s each on 8 vCPUs (AMD EPYC, Intel Xeon).", "the molecule H₂ in each method, in our DFT code (2 atoms): 56 s on one H200.", "single points in r²SCAN, HSE06, DD-PBE0, HISS, with the search for lower states, in our DFT code (168 atoms): 120 s on one H100.", "single points in HSE06, with the search for lower states, in our DFT code (168 atoms): 36 s on one H100."]}